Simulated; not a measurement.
{"formula": "Rh", "space_group": "Fm-3m", "property": "sound speeds, the Debye temperature, and rough estimates of the thermal conductivity", "method": {"name": "Christoffel's equation for sound, starting from the crystal as relaxed in SCAN", "program": "VASP 6.6.1", "run_in": "SCAN", "by_quantity": ["Debye temperature, longitudinal speed of sound, transverse speed of sound: SCAN, from the elastic constants"], "in_general": "The elastic constants, from strained cells in the ground state's own method, give the speeds and the Debye temperature. Cahill's model gives the conductivity of a glass, and Slack's formula a rough one for the crystal, with no scattering calculated and the anharmonicity guessed from Poisson's ratio. In our test on 51 measured crystals, with r²SCAN's elastic constants, Slack's was typically off by a factor of 2.6, either way. The ground state's own program gives the stresses. Our own scripts fit the elastic constants to them, and apply the published formulas."}, "structure": {"cell": {"a": 3.786}, "sites": [["Rh", "4a", 0, 0, 0]], "relaxed_in": "SCAN", "starting_structure": "a measured one from the Crystallography Open Database"}, "values": {"longitudinal_sound_speed_of_a_polycrystal_in_km/s": 6.44, "shear_sound_speed_of_a_polycrystal_in_km/s": 3.68, "Debye_mean_of_the_sound_speeds_in_km/s": 4.08, "highest_sound_speed_in_any_direction_in_km/s": 6.7, "lowest_sound_speed_in_any_direction_in_km/s": 3.23, "acoustic_impedance_of_a_polycrystal_in_MRayl": 81.1, "Debye_temperature_from_the_elastic_constants_in_K": 509, "least_lattice_thermal_conductivity_at_300_K_by_Cahill's_model_in_W/(m_K)": 1.13, "lattice_thermal_conductivity_at_300_K_by_Slack's_formula_in_W/(m_K)": null}, "notes_on_the_results": {"notes": ["Sound, from the elastic constants by VASP's SCAN: in a polycrystal 6.44 km/s lengthwise and 3.68 in shear, from a bulk modulus of 294 GPa, a shear modulus of 171 GPa and a density of 12.60 g/cm³. Its acoustic impedance is 81.1 MRayl.", "The three waves' speeds in km/s are 6.10, 4.02 and 4.02 along a. Over all directions they range from 3.23 to 6.70.", "Debye temperature: 509 K, from a mean speed of 4.08 km/s, which is over the single crystal's directions and weights the slowest waves most.", "Cahill's model gives 1.13 W/(m K) at 300 K for the conductivity that its lattice would have as a glass, which is roughly the least that it could have.", "In SCAN it is a metal, whose electrons carry and scatter heat, so Slack's estimate is left out."]}, "run_times": {"this_calculation": ["The learned potential PET-OMat, finite-difference Hessian to precondition DFT's relaxation, 2 runs (1 atom): 1 s each on 4 vCPUs (Intel Xeon).", "VASP, SCAN relaxation in a fixed cell for the elastic constants, 2 runs (1 atom, 30×30×30 k-mesh, 1 step): 2.8 to 3.0 min each on 16 vCPUs.", "Together these used 92 vCPU-minutes."]}}